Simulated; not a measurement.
{"material": "amorphous Si₇₇Mg₂₃ oxynitride with 68% N", "nominal_atomic_percent": {"Mg": 9.91, "N": 38.7, "O": 18.21, "Si": 33.18}, "how_its_cells_were_made": "The learned potential PET-MAD-S 1.6 cooled 6 melts of about 101 atoms (starting temperature 3800 to 4200 K) at 83 to 92 K/ps, with its pressure corrected to DFT's, to 45% of their starting temperature, and then to 300 K in a few ps. VASP, in r²SCAN+rVV10 without spin, then relaxed each glass's atoms and volume at 0 K. Springs kept the hot anions from pairing. So fast a quench leaves more disorder than a real glass has, and the composition may really crystallise or unmix.", "cell": "Number 4 of 6. One cell's values scatter about the glass's.", "atoms_in_the_cell": {"Mg": 10, "N": 38, "O": 19, "Si": 33}, "structure": {"method": "A learned potential's quench, last relaxed in r²SCAN+rVV10 by our DFT code.", "cubic_cell_side_angstrom": 10.356, "positions_angstrom": {"Mg": [[6.29, 5.62, 6.9], [5.52, 2.69, 6.25], [1.13, 5.47, 0.59], [6.84, 2.31, 1.31], [2.63, 6.04, 5.85], [6.29, 4.82, 3.8], [7.9, 0.09, 5.95], [3.72, 1.65, 8.45], [9.26, 6.42, 2.75], [1.22, 2.38, 9.49]], "N": [[6.42, 6.74, 4.85], [7.2, 1.79, 9.33], [4.9, 9.27, 5.07], [1.55, 5.12, 2.64], [8.92, 7.61, 8.64], [9.92, 0.47, 9.9], [5.18, 3.45, 8.11], [2.65, 6.94, 1.34], [0.12, 5.42, 8.54], [1.97, 2.57, 0.94], [2.57, 1.57, 3.66], [6.06, 10.12, 0.56], [6.61, 4.08, 0.32], [1.07, 1.79, 6.02], [3.73, 7.57, 9.69], [7.31, 3.82, 5.5], [9.86, 3.62, 6.64], [8.95, 1.06, 7.31], [0.8, 7.29, 6.33], [0.33, 0.35, 2.32], [8.71, 8.79, 1.07], [1.09, 8.93, 0.14], [3.36, 9.71, 1.44], [4.52, 1.81, 0.14], [1.41, 9.55, 5.26], [8.91, 1.55, 4.69], [8.62, 6.13, 6.38], [6.36, 1.14, 5.09], [9.17, 7.94, 4.26], [3.33, 8.56, 7.18], [1.75, 4.36, 5.18], [2.41, 3.35, 7.9], [5.96, 7.43, 7.9], [3.49, 4.65, 10.11], [3.87, 5.82, 7.42], [8.01, 0.81, 2.22], [6.31, 9.04, 3.08], [0.17, 2.74, 3.0]], "O": [[0.66, 9.32, 7.83], [5.19, 6.13, 1.38], [4.97, 1.07, 2.84], [3.85, 6.88, 3.89], [7.75, 4.31, 8.27], [9.81, 6.4, 0.83], [4.14, 3.48, 2.22], [7.29, 6.77, 0.07], [5.11, 0.21, 7.97], [7.78, 8.6, 6.42], [9.6, 4.88, 4.19], [9.67, 2.88, 9.22], [7.47, 5.66, 2.43], [4.62, 3.31, 4.68], [3.46, 0.79, 6.18], [1.33, 7.57, 3.57], [2.13, 0.72, 8.95], [7.38, 9.68, 8.7], [6.95, 3.06, 3.08]], "Si": [[3.9, 6.24, 0.41], [3.7, 4.41, 8.34], [9.43, 1.35, 3.01], [9.4, 4.19, 8.28], [1.42, 1.75, 2.31], [2.72, 8.49, 0.55], [6.71, 5.58, 1.02], [5.7, 0.02, 4.0], [2.41, 6.55, 2.94], [9.76, 1.89, 6.16], [9.9, 6.67, 7.54], [5.34, 7.84, 4.13], [8.81, 4.61, 5.61], [2.1, 0.78, 5.14], [6.26, 0.33, 9.3], [1.45, 3.4, 6.49], [10.13, 9.8, 0.97], [0.95, 10.05, 9.22], [0.77, 4.19, 3.77], [1.68, 8.72, 6.77], [7.98, 7.37, 5.3], [0.41, 8.16, 4.75], [4.29, 7.36, 8.1], [4.03, 2.47, 3.48], [7.42, 8.21, 8.02], [8.85, 1.38, 8.93], [6.58, 3.45, 9.15], [7.37, 2.4, 4.47], [8.8, 7.37, 0.02], [7.33, 9.67, 1.73], [4.55, 0.4, 1.13], [3.55, 3.13, 0.72], [4.33, 9.8, 6.59]]}}, "density": {"method": "The volume that VASP's r²SCAN+rVV10 gave after the learned potential's quench.", "known_error": "It was 4% from the measured density (root mean square) in 45 oxide glasses and dense films.", "g_per_cm3": 3.0}, "thermal_conductivity": {"method": "Calculated by the harmonic theory of Allen and Feldman, in r²SCAN+rVV10 without spin, by our plane-wave PAW DFT code. That relaxed the cell's atoms again at its volume, to 0.003 eV/Å, and found its force constants by perturbation theory, at 500 eV and Γ. They were interpolated to 4×4×4 wavevectors, with the long-ranged forces of the Born charges. A mode's diffusivity sums its couplings to the others by the heat flux, and we gave that sum's delta function a Gaussian's standard deviation of 1.6 meV, which is four spacings of the lower half of the modes. The modes have Bose–Einstein statistics, and the structure is frozen at every temperature. Anharmonicity, the long free paths of sound waves, any electrons' heat and a film's interfaces are left out.", "known_error": "It usually reads low, and it failed its check on films. For about 55 bulk oxide glasses at room temperature, it gave a median 0.8 of the measured value, and 0.65 to 1.1 for eight in ten. About a quarter of those were measured as diffusivities, which we multiplied by our own heat capacities. For 19 oxide and nitride films the median was 0.8 too, but that range was 0.5 to 1.6, and it predicted the changes between one laboratory's films no better than assuming none. In–Zn and In–Ga–Zn oxides read 0.45 to 0.75, and no oxide of Hf or Zr could be checked. Other temperatures are nearly unchecked, and the cold values can be much lower still, as Si₃N₄'s was at 100 K.", "cautions": ["Some of these results are doubtful; see the notes after them."], "at_300_k_w_per_m_k": 1.27, "along_x_y_and_z_at_300_k_w_per_m_k": [1.32, 1.26, 1.23], "by_temperature_w_per_m_k": {"100 K": 0.49, "150 K": 0.778, "200 K": 0.994, "250 K": 1.15, "300 K": 1.27, "400 K": 1.43, "500 K": 1.53, "600 K": 1.59}, "notes_on_the_results": {"cautions": ["In this cell, halving or doubling the Gaussian changes the value at 100 K by 10%."]}}, "dielectric_response": {"method": "Perturbation theory in r²SCAN+rVV10 by our DFT code, on a shifted 2×2×2 mesh, with the ions' part from the harmonic modes at Γ. One soft mode can dominate that part in a cell.", "known_error": "These weren't themselves checked against measurements. In 356 oxide cells both constants were a median 2% above those of a method in VASP, whose static constant erred by about 25% against measured oxides. That one was 1.6 to 1.8 times too high for five of nine films with much La or Zr, and only 0.4 to 0.6 of the four highest measured constants, those of Nb₂O₅, SrTa₂O₆, LaLuO₃ and a bismuth borate.", "electronic_dielectric_constant": 3.65, "static_dielectric_constant": 9.65, "mean_born_charges_e": {"Mg": 2.13, "N": -2.36, "O": -2.01, "Si": 3.23}}, "run_times": ["r²SCAN+rVV10 relaxation, perturbation theory with a field and Allen–Feldman sums in our DFT code (100 atoms): 367 s on 16 vCPUs (AMD EPYC)."]}